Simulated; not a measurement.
{"series": "Guests in TaSi₂, on the Ta site", "what_changes": "the guest", "about": "These values are gathered from the members' own records, and the series may have further members that aren't given here. A pair of members is compared in the methods that have both. The methods disagree on it if two put it in opposite orders, each by more than any stated margin, and it's otherwise too close to tell if one is within that margin. Signs are counted likewise. A percentage is null where the mean size is within the margin. Agreement between methods doesn't show that they're right.", "quantities": [{"quantity": "the solution energy from the guest's element, with the replaced atom going to its own pure element, in eV", "methods_and_checks": ["Calculated in the DFT code at 0 K, at r²SCAN's structures, which began from a learned potential's search. The other methods are single points. These solution energies haven't been checked against measurements."], "members": [{"member": "Li", "r²SCAN": 2.29, "PBEsol": 2.13, "RPBE": 2.0, "optB86b-vdW": 1.99}, {"member": "Be", "r²SCAN": 3.67, "PBEsol": 3.44, "RPBE": 3.28, "optB86b-vdW": 3.33}, {"member": "Na", "r²SCAN": 3.94, "PBEsol": 3.84, "RPBE": 3.78, "optB86b-vdW": 3.58}, {"member": "Mg", "r²SCAN": 2.79, "PBEsol": 2.64, "RPBE": 2.53, "optB86b-vdW": 2.49}, {"member": "K", "r²SCAN": 7.17, "PBEsol": 6.59, "RPBE": 6.83, "optB86b-vdW": 6.26}, {"member": "Ca", "r²SCAN": 3.02, "PBEsol": 2.64, "RPBE": 2.78, "optB86b-vdW": 2.38}, {"member": "Sc", "r²SCAN": 0.24, "PBEsol": 0.09, "RPBE": 0.16, "optB86b-vdW": -0.03}, {"member": "Ti", "r²SCAN": -0.36, "PBEsol": -0.42, "RPBE": -0.37, "optB86b-vdW": -0.44}, {"member": "V", "r²SCAN": 0.22, "PBEsol": 0.19, "RPBE": 0.17, "optB86b-vdW": 0.2}, {"member": "Cr", "r²SCAN": 1.35, "PBEsol": 1.05, "RPBE": 1.03, "optB86b-vdW": 1.07}, {"member": "Mn", "r²SCAN": 1.54, "PBEsol": 1.28, "RPBE": 1.25, "optB86b-vdW": 1.29}, {"member": "Fe", "r²SCAN": 2.2, "PBEsol": 1.6, "RPBE": 1.68, "optB86b-vdW": 1.66}, {"member": "Co", "r²SCAN": 2.34, "PBEsol": 1.88, "RPBE": 1.87, "optB86b-vdW": 1.9}, {"member": "Ni", "r²SCAN": 2.47, "PBEsol": 2.17, "RPBE": 2.08, "optB86b-vdW": 2.14}, {"member": "Cu", "r²SCAN": 3.38, "PBEsol": 3.11, "RPBE": 2.99, "optB86b-vdW": 3.06}, {"member": "Zn", "r²SCAN": 3.88, "PBEsol": 3.59, "RPBE": 3.51, "optB86b-vdW": 3.54}, {"member": "Ga", "r²SCAN": 4.48, "PBEsol": 4.08, "RPBE": 4.06, "optB86b-vdW": 4.07}, {"member": "Ge", "r²SCAN": 5.29, "PBEsol": 4.59, "RPBE": 4.59, "optB86b-vdW": 4.57}, {"member": "Y", "r²SCAN": 1.66, "PBEsol": 1.36, "RPBE": 1.38, "optB86b-vdW": 1.18}, {"member": "Zr", "r²SCAN": -0.08, "PBEsol": -0.2, "RPBE": -0.2, "optB86b-vdW": -0.27}, {"member": "Nb", "r²SCAN": -0.24, "PBEsol": -0.24, "RPBE": -0.26, "optB86b-vdW": -0.25}, {"member": "Mo", "r²SCAN": 0.22, "PBEsol": 0.17, "RPBE": 0.17, "optB86b-vdW": 0.2}, {"member": "Ru", "r²SCAN": 0.77, "PBEsol": 0.71, "RPBE": 0.68, "optB86b-vdW": 0.74}, {"member": "Rh", "r²SCAN": 1.07, "PBEsol": 0.91, "RPBE": 0.89, "optB86b-vdW": 0.94}, {"member": "Pd", "r²SCAN": 2.15, "PBEsol": 1.81, "RPBE": 1.83, "optB86b-vdW": 1.84}, {"member": "Ag", "r²SCAN": 4.17, "PBEsol": 3.69, "RPBE": 3.74, "optB86b-vdW": 3.7}, {"member": "Cd", "r²SCAN": 4.76, "PBEsol": 4.37, "RPBE": 4.42, "optB86b-vdW": 4.32}, {"member": "In", "r²SCAN": 5.1, "PBEsol": 4.77, "RPBE": 4.83, "optB86b-vdW": 4.76}, {"member": "Sn", "r²SCAN": 5.82, "PBEsol": 5.34, "RPBE": 5.33, "optB86b-vdW": 5.33}, {"member": "Sb", "r²SCAN": 6.49, "PBEsol": 5.73, "RPBE": 5.69, "optB86b-vdW": 5.71}, {"member": "La", "r²SCAN": 4.45, "PBEsol": 3.93, "RPBE": 3.78, "optB86b-vdW": 3.7}, {"member": "Hf", "r²SCAN": -0.05, "PBEsol": -0.11, "RPBE": -0.06, "optB86b-vdW": -0.16}, {"member": "W", "r²SCAN": 0.73, "PBEsol": 0.65, "RPBE": 0.67, "optB86b-vdW": 0.68}, {"member": "Re", "r²SCAN": 0.82, "PBEsol": 0.8, "RPBE": 0.82, "optB86b-vdW": 0.84}, {"member": "Os", "r²SCAN": 1.3, "PBEsol": 1.25, "RPBE": 1.23, "optB86b-vdW": 1.27}, {"member": "Ir", "r²SCAN": 1.39, "PBEsol": 1.26, "RPBE": 1.24, "optB86b-vdW": 1.29}, {"member": "Pt", "r²SCAN": 2.07, "PBEsol": 1.81, "RPBE": 1.81, "optB86b-vdW": 1.83}, {"member": "Au", "r²SCAN": 4.06, "PBEsol": 3.57, "RPBE": 3.62, "optB86b-vdW": 3.59}, {"member": "Bi", "r²SCAN": 7.23, "PBEsol": 6.44, "RPBE": 6.41, "optB86b-vdW": 6.34}], "agreement": {"margin": 0.05, "PBEsol against r²SCAN": {"on_each_member's_sign": {"agree": 38, "disagree": 0, "too_close_to_tell": 1}, "on_each_pair's_order": {"agree": 717, "disagree": 5, "too_close_to_tell": 19}, "mean_difference": -0.289, "mean_absolute_difference_as_percent_of_the_mean_size": 10.7, "mean_absolute_difference_in_changes_between_members_as_percent_of_their_mean_size": 10.0}, "RPBE against r²SCAN": {"on_each_member's_sign": {"agree": 38, "disagree": 0, "too_close_to_tell": 1}, "on_each_pair's_order": {"agree": 718, "disagree": 4, "too_close_to_tell": 19}, "mean_difference": -0.296, "mean_absolute_difference_as_percent_of_the_mean_size": 11.0, "mean_absolute_difference_in_changes_between_members_as_percent_of_their_mean_size": 10.0}, "optB86b-vdW against r²SCAN": {"on_each_member's_sign": {"agree": 37, "disagree": 0, "too_close_to_tell": 2}, "on_each_pair's_order": {"agree": 715, "disagree": 6, "too_close_to_tell": 20}, "mean_difference": -0.337, "mean_absolute_difference_as_percent_of_the_mean_size": 12.5, "mean_absolute_difference_in_changes_between_members_as_percent_of_their_mean_size": 11.6}}}, {"quantity": "the migration barrier of the guest and a vacancy as a pair, along the easiest direction, in eV", "methods_and_checks": ["Calculated in the DFT code at 0 K, at r²SCAN's structures, which began from a learned potential's search. The other methods are single points. In compounds, activation energies were on average 51% off the measured ones, and 9 of 10 were too high. That misses our mark for the values."], "members": [{"member": "Sc", "note": "A host atom's hop limits the path, and atoms can take wrong sites well under its top. Cycles with two host atoms on wrong sites weren't tried, so the barrier is an upper bound. Its own record lists a doubt.", "r²SCAN": 5.6, "PBEsol": 5.74, "RPBE": 5.35, "optB86b-vdW": 5.55}, {"member": "Ti", "note": "A host atom's hop limits the path, and atoms can take wrong sites well under its top. Cycles with two host atoms on wrong sites weren't tried, so the barrier is an upper bound. Its own record lists a doubt.", "r²SCAN": 5.69, "PBEsol": 5.56, "RPBE": 5.29, "optB86b-vdW": 5.38}, {"member": "V", "note": "A host atom's hop limits the path, and atoms can take wrong sites well under its top. Cycles with two host atoms on wrong sites weren't tried, so the barrier is an upper bound. Its own record lists a doubt.", "r²SCAN": 5.57, "PBEsol": 5.48, "RPBE": 5.21, "optB86b-vdW": 5.27}, {"member": "Cr", "note": "A host atom's hop limits the path, and atoms can take wrong sites well under its top. Cycles with two host atoms on wrong sites weren't tried, so the barrier is an upper bound. Its own record lists a doubt.", "r²SCAN": 5.62, "PBEsol": 5.99, "RPBE": 5.43, "optB86b-vdW": 5.76}, {"member": "Mn", "note": "A host atom's hop limits the path, and atoms can take wrong sites well under its top. Cycles with two host atoms on wrong sites weren't tried, so the barrier is an upper bound. Its own record lists a doubt.", "r²SCAN": 5.48, "PBEsol": 5.93, "RPBE": 5.24, "optB86b-vdW": 5.42}, {"member": "Fe", "note": "A host atom's hop limits the path, and atoms can take wrong sites well under its top. Cycles with two host atoms on wrong sites weren't tried, so the barrier is an upper bound. Its own record lists a doubt.", "r²SCAN": 5.52, "PBEsol": 5.45, "RPBE": 5.15, "optB86b-vdW": 5.22}, {"member": "Co", "note": "A host atom's hop limits the path, and atoms can take wrong sites well under its top. Cycles with two host atoms on wrong sites weren't tried, so the barrier is an upper bound. Its own record lists a doubt.", "r²SCAN": 5.35, "PBEsol": 5.28, "RPBE": 4.99, "optB86b-vdW": 5.05}, {"member": "Ni", "note": "A host atom's hop limits the path, and atoms can take wrong sites well under its top. Cycles with two host atoms on wrong sites weren't tried, so the barrier is an upper bound. Its own record lists a doubt.", "r²SCAN": 5.23, "PBEsol": 5.17, "RPBE": 4.91, "optB86b-vdW": 4.97}, {"member": "Cu", "note": "Its own record lists a doubt.", "r²SCAN": 5.09, "PBEsol": 5.0, "RPBE": 4.76, "optB86b-vdW": 4.79}, {"member": "Y", "note": "A host atom's hop limits the path, and atoms can take wrong sites well under its top. Cycles with two host atoms on wrong sites weren't tried, so the barrier is an upper bound. Its own record lists a doubt.", "r²SCAN": 5.56, "PBEsol": 5.5, "RPBE": 5.21, "optB86b-vdW": 5.27}, {"member": "Zr", "note": "A host atom's hop limits the path, and atoms can take wrong sites well under its top. Cycles with two host atoms on wrong sites weren't tried, so the barrier is an upper bound. Its own record lists a doubt.", "r²SCAN": 5.74, "PBEsol": 5.64, "RPBE": 5.38, "optB86b-vdW": 5.44}, {"member": "Nb", "note": "A host atom's hop limits the path, and atoms can take wrong sites well under its top. Cycles with two host atoms on wrong sites weren't tried, so the barrier is an upper bound. Its own record lists a doubt.", "r²SCAN": 5.68, "PBEsol": 5.55, "RPBE": 5.28, "optB86b-vdW": 5.37}, {"member": "Mo", "note": "A host atom's hop limits the path, and atoms can take wrong sites well under its top. Cycles with two host atoms on wrong sites weren't tried, so the barrier is an upper bound. Its own record lists a doubt.", "r²SCAN": 5.89, "PBEsol": 5.74, "RPBE": 5.46, "optB86b-vdW": 5.54}, {"member": "Ru", "note": "A host atom's hop limits the path, and atoms can take wrong sites well under its top. Cycles with two host atoms on wrong sites weren't tried, so the barrier is an upper bound. Its own record lists a doubt.", "r²SCAN": 5.77, "PBEsol": 5.65, "RPBE": 5.35, "optB86b-vdW": 5.43}, {"member": "Rh", "note": "A host atom's hop limits the path, and atoms can take wrong sites well under its top. Cycles with two host atoms on wrong sites weren't tried, so the barrier is an upper bound. Its own record lists a doubt.", "r²SCAN": 5.6, "PBEsol": 5.51, "RPBE": 5.2, "optB86b-vdW": 5.28}, {"member": "Pd", "note": "A host atom's hop limits the path, and atoms can take wrong sites well under its top. Cycles with two host atoms on wrong sites weren't tried, so the barrier is an upper bound. Its own record lists a doubt.", "r²SCAN": 5.46, "PBEsol": 5.41, "RPBE": 5.09, "optB86b-vdW": 5.17}, {"member": "Ag", "note": "A host atom's hop limits the path, and atoms can take wrong sites well under its top. Cycles with two host atoms on wrong sites weren't tried, so the barrier is an upper bound. Its own record lists a doubt.", "r²SCAN": 5.63, "PBEsol": 5.55, "RPBE": 5.3, "optB86b-vdW": 5.35}, {"member": "Hf", "note": "A host atom's hop limits the path, and atoms can take wrong sites well under its top. Cycles with two host atoms on wrong sites weren't tried, so the barrier is an upper bound. Its own record lists a doubt.", "r²SCAN": 5.82, "PBEsol": 5.69, "RPBE": 5.41, "optB86b-vdW": 5.51}, {"member": "Ta (the host's own)", "r²SCAN": 5.69, "PBEsol": 5.56, "RPBE": 5.29, "optB86b-vdW": 5.38}, {"member": "W", "note": "Its own record lists a doubt.", "r²SCAN": 6.07, "PBEsol": 5.8, "RPBE": 5.49, "optB86b-vdW": 5.62}, {"member": "Re", "note": "A host atom's hop limits the path, and atoms can take wrong sites well under its top. Cycles with two host atoms on wrong sites weren't tried, so the barrier is an upper bound. Its own record lists a doubt.", "r²SCAN": 5.97, "PBEsol": 5.82, "RPBE": 5.53, "optB86b-vdW": 5.62}, {"member": "Os", "note": "A host atom's hop limits the path, and atoms can take wrong sites well under its top. Cycles with two host atoms on wrong sites weren't tried, so the barrier is an upper bound. Its own record lists a doubt.", "r²SCAN": 6.06, "PBEsol": 5.9, "RPBE": 5.6, "optB86b-vdW": 5.72}, {"member": "Ir", "note": "A host atom's hop limits the path, and atoms can take wrong sites well under its top. Cycles with two host atoms on wrong sites weren't tried, so the barrier is an upper bound. Its own record lists a doubt.", "r²SCAN": 5.73, "PBEsol": 5.63, "RPBE": 5.31, "optB86b-vdW": 5.39}, {"member": "Pt", "note": "A host atom's hop limits the path, and atoms can take wrong sites well under its top. Cycles with two host atoms on wrong sites weren't tried, so the barrier is an upper bound. Its own record lists a doubt.", "r²SCAN": 5.8, "PBEsol": 5.65, "RPBE": 5.36, "optB86b-vdW": 5.47}, {"member": "Au", "note": "A host atom's hop limits the path, and atoms can take wrong sites well under its top. Cycles with two host atoms on wrong sites weren't tried, so the barrier is an upper bound. Its own record lists a doubt.", "r²SCAN": 5.48, "PBEsol": 5.42, "RPBE": 5.08, "optB86b-vdW": 5.12}], "agreement": {"margin": 0.05, "PBEsol against r²SCAN": {"on_each_member's_sign": {"agree": 25, "disagree": 0}, "on_each_pair's_order": {"agree": 214, "disagree": 35, "too_close_to_tell": 51}, "mean_difference": -0.0592, "mean_absolute_difference_as_percent_of_the_mean_size": 2.4, "mean_absolute_difference_in_changes_between_members_as_percent_of_their_mean_size": 52.2}, "RPBE against r²SCAN": {"on_each_member's_sign": {"agree": 25, "disagree": 0}, "on_each_pair's_order": {"agree": 232, "disagree": 9, "too_close_to_tell": 59}, "mean_difference": -0.377, "mean_absolute_difference_as_percent_of_the_mean_size": 6.7, "mean_absolute_difference_in_changes_between_members_as_percent_of_their_mean_size": 31.8}, "optB86b-vdW against r²SCAN": {"on_each_member's_sign": {"agree": 25, "disagree": 0}, "on_each_pair's_order": {"agree": 224, "disagree": 22, "too_close_to_tell": 54}, "mean_difference": -0.28, "mean_absolute_difference_as_percent_of_the_mean_size": 5.2, "mean_absolute_difference_in_changes_between_members_as_percent_of_their_mean_size": 39.6}}}, {"quantity": "the activation energy at a fixed concentration of vacancies, in eV", "methods_and_checks": ["Calculated in the DFT code at 0 K, at r²SCAN's structures, which began from a learned potential's search. The other methods are single points. In compounds, activation energies were on average 51% off the measured ones, and 9 of 10 were too high. That misses our mark for the values."], "members": [{"member": "Sc", "note": "A host atom's hop limits the path, and atoms can take wrong sites well under its top. Cycles with two host atoms on wrong sites weren't tried, so the barrier is an upper bound. Its own record lists a doubt.", "r²SCAN": 5.46, "PBEsol": 5.62, "RPBE": 5.24, "optB86b-vdW": 5.43}, {"member": "Ti", "note": "A host atom's hop limits the path, and atoms can take wrong sites well under its top. Cycles with two host atoms on wrong sites weren't tried, so the barrier is an upper bound. Its own record lists a doubt.", "r²SCAN": 5.68, "PBEsol": 5.56, "RPBE": 5.28, "optB86b-vdW": 5.37}, {"member": "V", "note": "A host atom's hop limits the path, and atoms can take wrong sites well under its top. Cycles with two host atoms on wrong sites weren't tried, so the barrier is an upper bound. Its own record lists a doubt.", "r²SCAN": 5.49, "PBEsol": 5.4, "RPBE": 5.15, "optB86b-vdW": 5.2}, {"member": "Cr", "note": "A host atom's hop limits the path, and atoms can take wrong sites well under its top. Cycles with two host atoms on wrong sites weren't tried, so the barrier is an upper bound. Its own record lists a doubt.", "r²SCAN": 5.45, "PBEsol": 5.74, "RPBE": 5.22, "optB86b-vdW": 5.53}, {"member": "Mn", "note": "A host atom's hop limits the path, and atoms can take wrong sites well under its top. Cycles with two host atoms on wrong sites weren't tried, so the barrier is an upper bound. Its own record lists a doubt.", "r²SCAN": 5.38, "PBEsol": 5.63, "RPBE": 5.04, "optB86b-vdW": 5.15}, {"member": "Fe", "note": "A host atom's hop limits the path, and atoms can take wrong sites well under its top. Cycles with two host atoms on wrong sites weren't tried, so the barrier is an upper bound. Its own record lists a doubt.", "r²SCAN": 5.37, "PBEsol": 5.21, "RPBE": 4.96, "optB86b-vdW": 5.0}, {"member": "Co", "note": "A host atom's hop limits the path, and atoms can take wrong sites well under its top. Cycles with two host atoms on wrong sites weren't tried, so the barrier is an upper bound. Its own record lists a doubt.", "r²SCAN": 5.19, "PBEsol": 5.11, "RPBE": 4.84, "optB86b-vdW": 4.88}, {"member": "Ni", "note": "A host atom's hop limits the path, and atoms can take wrong sites well under its top. Cycles with two host atoms on wrong sites weren't tried, so the barrier is an upper bound. Its own record lists a doubt.", "r²SCAN": 5.13, "PBEsol": 5.11, "RPBE": 4.84, "optB86b-vdW": 4.89}, {"member": "Cu", "note": "Its own record lists a doubt.", "r²SCAN": 4.96, "PBEsol": 4.89, "RPBE": 4.65, "optB86b-vdW": 4.67}, {"member": "Y", "note": "A host atom's hop limits the path, and atoms can take wrong sites well under its top. Cycles with two host atoms on wrong sites weren't tried, so the barrier is an upper bound. Its own record lists a doubt.", "r²SCAN": 5.3, "PBEsol": 5.28, "RPBE": 4.99, "optB86b-vdW": 5.04}, {"member": "Zr", "note": "A host atom's hop limits the path, and atoms can take wrong sites well under its top. Cycles with two host atoms on wrong sites weren't tried, so the barrier is an upper bound. Its own record lists a doubt.", "r²SCAN": 5.62, "PBEsol": 5.54, "RPBE": 5.28, "optB86b-vdW": 5.34}, {"member": "Nb", "note": "A host atom's hop limits the path, and atoms can take wrong sites well under its top. Cycles with two host atoms on wrong sites weren't tried, so the barrier is an upper bound. Its own record lists a doubt.", "r²SCAN": 5.69, "PBEsol": 5.56, "RPBE": 5.28, "optB86b-vdW": 5.37}, {"member": "Mo", "note": "A host atom's hop limits the path, and atoms can take wrong sites well under its top. Cycles with two host atoms on wrong sites weren't tried, so the barrier is an upper bound. Its own record lists a doubt.", "r²SCAN": 5.7, "PBEsol": 5.57, "RPBE": 5.29, "optB86b-vdW": 5.38}, {"member": "Ru", "note": "A host atom's hop limits the path, and atoms can take wrong sites well under its top. Cycles with two host atoms on wrong sites weren't tried, so the barrier is an upper bound. Its own record lists a doubt.", "r²SCAN": 5.42, "PBEsol": 5.36, "RPBE": 5.07, "optB86b-vdW": 5.14}, {"member": "Rh", "note": "A host atom's hop limits the path, and atoms can take wrong sites well under its top. Cycles with two host atoms on wrong sites weren't tried, so the barrier is an upper bound. Its own record lists a doubt.", "r²SCAN": 5.3, "PBEsol": 5.27, "RPBE": 4.98, "optB86b-vdW": 5.04}, {"member": "Pd", "note": "A host atom's hop limits the path, and atoms can take wrong sites well under its top. Cycles with two host atoms on wrong sites weren't tried, so the barrier is an upper bound. Its own record lists a doubt.", "r²SCAN": 5.27, "PBEsol": 5.27, "RPBE": 4.97, "optB86b-vdW": 5.03}, {"member": "Ag", "note": "A host atom's hop limits the path, and atoms can take wrong sites well under its top. Cycles with two host atoms on wrong sites weren't tried, so the barrier is an upper bound. Its own record lists a doubt.", "r²SCAN": 5.43, "PBEsol": 5.4, "RPBE": 5.12, "optB86b-vdW": 5.17}, {"member": "Hf", "note": "A host atom's hop limits the path, and atoms can take wrong sites well under its top. Cycles with two host atoms on wrong sites weren't tried, so the barrier is an upper bound. Its own record lists a doubt.", "r²SCAN": 5.71, "PBEsol": 5.59, "RPBE": 5.31, "optB86b-vdW": 5.41}, {"member": "W", "note": "Its own record lists a doubt.", "r²SCAN": 5.85, "PBEsol": 5.6, "RPBE": 5.3, "optB86b-vdW": 5.43}, {"member": "Re", "note": "A host atom's hop limits the path, and atoms can take wrong sites well under its top. Cycles with two host atoms on wrong sites weren't tried, so the barrier is an upper bound. Its own record lists a doubt.", "r²SCAN": 5.59, "PBEsol": 5.49, "RPBE": 5.21, "optB86b-vdW": 5.31}, {"member": "Os", "note": "A host atom's hop limits the path, and atoms can take wrong sites well under its top. Cycles with two host atoms on wrong sites weren't tried, so the barrier is an upper bound. Its own record lists a doubt.", "r²SCAN": 5.61, "PBEsol": 5.52, "RPBE": 5.23, "optB86b-vdW": 5.34}, {"member": "Ir", "note": "A host atom's hop limits the path, and atoms can take wrong sites well under its top. Cycles with two host atoms on wrong sites weren't tried, so the barrier is an upper bound. Its own record lists a doubt.", "r²SCAN": 5.28, "PBEsol": 5.26, "RPBE": 4.95, "optB86b-vdW": 5.03}, {"member": "Pt", "note": "A host atom's hop limits the path, and atoms can take wrong sites well under its top. Cycles with two host atoms on wrong sites weren't tried, so the barrier is an upper bound. Its own record lists a doubt.", "r²SCAN": 5.43, "PBEsol": 5.35, "RPBE": 5.06, "optB86b-vdW": 5.16}, {"member": "Au", "note": "A host atom's hop limits the path, and atoms can take wrong sites well under its top. Cycles with two host atoms on wrong sites weren't tried, so the barrier is an upper bound. Its own record lists a doubt.", "r²SCAN": 5.19, "PBEsol": 5.21, "RPBE": 4.85, "optB86b-vdW": 4.9}], "agreement": {"margin": 0.05, "PBEsol against r²SCAN": {"on_each_member's_sign": {"agree": 24, "disagree": 0}, "on_each_pair's_order": {"agree": 196, "disagree": 23, "too_close_to_tell": 57}, "mean_difference": -0.04, "mean_absolute_difference_as_percent_of_the_mean_size": 1.8, "mean_absolute_difference_in_changes_between_members_as_percent_of_their_mean_size": 50.1}, "RPBE against r²SCAN": {"on_each_member's_sign": {"agree": 24, "disagree": 0}, "on_each_pair's_order": {"agree": 216, "disagree": 0, "too_close_to_tell": 60}, "mean_difference": -0.35, "mean_absolute_difference_as_percent_of_the_mean_size": 6.4, "mean_absolute_difference_in_changes_between_members_as_percent_of_their_mean_size": 28.7}, "optB86b-vdW against r²SCAN": {"on_each_member's_sign": {"agree": 24, "disagree": 0}, "on_each_pair's_order": {"agree": 210, "disagree": 13, "too_close_to_tell": 53}, "mean_difference": -0.262, "mean_absolute_difference_as_percent_of_the_mean_size": 4.9, "mean_absolute_difference_in_changes_between_members_as_percent_of_their_mean_size": 35.8}}}, {"quantity": "the binding energy of the lowest pair of the guest and a vacancy, positive where they attract, in eV", "methods_and_checks": ["Calculated in the DFT code at 0 K, at r²SCAN's structures, which began from a learned potential's search. The other methods are single points. In compounds, activation energies were on average 51% off the measured ones, and 9 of 10 were too high. That misses our mark for the values."], "members": [{"member": "Sc", "note": "A host atom's hop limits the path, and atoms can take wrong sites well under its top. Cycles with two host atoms on wrong sites weren't tried, so the barrier is an upper bound. Its own record lists a doubt.", "r²SCAN": 0.14, "PBEsol": 0.12, "RPBE": 0.12, "optB86b-vdW": 0.12}, {"member": "Ti", "note": "A host atom's hop limits the path, and atoms can take wrong sites well under its top. Cycles with two host atoms on wrong sites weren't tried, so the barrier is an upper bound. Its own record lists a doubt.", "r²SCAN": 0.01, "PBEsol": 0.01, "RPBE": 0.01, "optB86b-vdW": 0.01}, {"member": "V", "note": "A host atom's hop limits the path, and atoms can take wrong sites well under its top. Cycles with two host atoms on wrong sites weren't tried, so the barrier is an upper bound. Its own record lists a doubt.", "r²SCAN": 0.08, "PBEsol": 0.08, "RPBE": 0.06, "optB86b-vdW": 0.07}, {"member": "Cr", "note": "A host atom's hop limits the path, and atoms can take wrong sites well under its top. Cycles with two host atoms on wrong sites weren't tried, so the barrier is an upper bound. Its own record lists a doubt.", "r²SCAN": 0.17, "PBEsol": 0.25, "RPBE": 0.21, "optB86b-vdW": 0.24}, {"member": "Mn", "note": "A host atom's hop limits the path, and atoms can take wrong sites well under its top. Cycles with two host atoms on wrong sites weren't tried, so the barrier is an upper bound. Its own record lists a doubt.", "r²SCAN": 0.1, "PBEsol": 0.3, "RPBE": 0.21, "optB86b-vdW": 0.27}, {"member": "Fe", "note": "A host atom's hop limits the path, and atoms can take wrong sites well under its top. Cycles with two host atoms on wrong sites weren't tried, so the barrier is an upper bound. Its own record lists a doubt.", "r²SCAN": 0.14, "PBEsol": 0.23, "RPBE": 0.19, "optB86b-vdW": 0.22}, {"member": "Co", "note": "A host atom's hop limits the path, and atoms can take wrong sites well under its top. Cycles with two host atoms on wrong sites weren't tried, so the barrier is an upper bound. Its own record lists a doubt.", "r²SCAN": 0.16, "PBEsol": 0.17, "RPBE": 0.15, "optB86b-vdW": 0.17}, {"member": "Ni", "note": "A host atom's hop limits the path, and atoms can take wrong sites well under its top. Cycles with two host atoms on wrong sites weren't tried, so the barrier is an upper bound. Its own record lists a doubt.", "r²SCAN": 0.1, "PBEsol": 0.06, "RPBE": 0.07, "optB86b-vdW": 0.08}, {"member": "Cu", "note": "Its own record lists a doubt.", "r²SCAN": 0.13, "PBEsol": 0.1, "RPBE": 0.11, "optB86b-vdW": 0.11}, {"member": "Y", "note": "A host atom's hop limits the path, and atoms can take wrong sites well under its top. Cycles with two host atoms on wrong sites weren't tried, so the barrier is an upper bound. Its own record lists a doubt.", "r²SCAN": 0.26, "PBEsol": 0.22, "RPBE": 0.22, "optB86b-vdW": 0.22}, {"member": "Zr", "note": "A host atom's hop limits the path, and atoms can take wrong sites well under its top. Cycles with two host atoms on wrong sites weren't tried, so the barrier is an upper bound. Its own record lists a doubt.", "r²SCAN": 0.12, "PBEsol": 0.11, "RPBE": 0.1, "optB86b-vdW": 0.1}, {"member": "Nb", "note": "A host atom's hop limits the path, and atoms can take wrong sites well under its top. Cycles with two host atoms on wrong sites weren't tried, so the barrier is an upper bound. Its own record lists a doubt.", "r²SCAN": 0.0, "PBEsol": 0.0, "RPBE": -0.01, "optB86b-vdW": 0.0}, {"member": "Mo", "note": "A host atom's hop limits the path, and atoms can take wrong sites well under its top. Cycles with two host atoms on wrong sites weren't tried, so the barrier is an upper bound. Its own record lists a doubt.", "r²SCAN": 0.2, "PBEsol": 0.17, "RPBE": 0.16, "optB86b-vdW": 0.17}, {"member": "Ru", "note": "A host atom's hop limits the path, and atoms can take wrong sites well under its top. Cycles with two host atoms on wrong sites weren't tried, so the barrier is an upper bound. Its own record lists a doubt.", "r²SCAN": 0.35, "PBEsol": 0.3, "RPBE": 0.28, "optB86b-vdW": 0.29}, {"member": "Rh", "note": "A host atom's hop limits the path, and atoms can take wrong sites well under its top. Cycles with two host atoms on wrong sites weren't tried, so the barrier is an upper bound. Its own record lists a doubt.", "r²SCAN": 0.3, "PBEsol": 0.25, "RPBE": 0.23, "optB86b-vdW": 0.24}, {"member": "Pd", "note": "A host atom's hop limits the path, and atoms can take wrong sites well under its top. Cycles with two host atoms on wrong sites weren't tried, so the barrier is an upper bound. Its own record lists a doubt.", "r²SCAN": 0.19, "PBEsol": 0.14, "RPBE": 0.13, "optB86b-vdW": 0.14}, {"member": "Ag", "note": "A host atom's hop limits the path, and atoms can take wrong sites well under its top. Cycles with two host atoms on wrong sites weren't tried, so the barrier is an upper bound. Its own record lists a doubt.", "r²SCAN": 0.2, "PBEsol": 0.15, "RPBE": 0.18, "optB86b-vdW": 0.18}, {"member": "Hf", "note": "A host atom's hop limits the path, and atoms can take wrong sites well under its top. Cycles with two host atoms on wrong sites weren't tried, so the barrier is an upper bound. Its own record lists a doubt.", "r²SCAN": 0.11, "PBEsol": 0.1, "RPBE": 0.1, "optB86b-vdW": 0.1}, {"member": "W", "note": "Its own record lists a doubt.", "r²SCAN": 0.22, "PBEsol": 0.2, "RPBE": 0.19, "optB86b-vdW": 0.19}, {"member": "Re", "note": "A host atom's hop limits the path, and atoms can take wrong sites well under its top. Cycles with two host atoms on wrong sites weren't tried, so the barrier is an upper bound. Its own record lists a doubt.", "r²SCAN": 0.37, "PBEsol": 0.32, "RPBE": 0.31, "optB86b-vdW": 0.32}, {"member": "Os", "note": "A host atom's hop limits the path, and atoms can take wrong sites well under its top. Cycles with two host atoms on wrong sites weren't tried, so the barrier is an upper bound. Its own record lists a doubt.", "r²SCAN": 0.45, "PBEsol": 0.38, "RPBE": 0.37, "optB86b-vdW": 0.38}, {"member": "Ir", "note": "A host atom's hop limits the path, and atoms can take wrong sites well under its top. Cycles with two host atoms on wrong sites weren't tried, so the barrier is an upper bound. Its own record lists a doubt.", "r²SCAN": 0.44, "PBEsol": 0.37, "RPBE": 0.36, "optB86b-vdW": 0.37}, {"member": "Pt", "note": "A host atom's hop limits the path, and atoms can take wrong sites well under its top. Cycles with two host atoms on wrong sites weren't tried, so the barrier is an upper bound. Its own record lists a doubt.", "r²SCAN": 0.38, "PBEsol": 0.3, "RPBE": 0.3, "optB86b-vdW": 0.31}, {"member": "Au", "note": "A host atom's hop limits the path, and atoms can take wrong sites well under its top. Cycles with two host atoms on wrong sites weren't tried, so the barrier is an upper bound. Its own record lists a doubt.", "r²SCAN": 0.29, "PBEsol": 0.2, "RPBE": 0.23, "optB86b-vdW": 0.22}], "agreement": {"margin": 0.05, "PBEsol against r²SCAN": {"on_each_member's_sign": {"agree": 22, "disagree": 0, "too_close_to_tell": 2}, "on_each_pair's_order": {"agree": 172, "disagree": 9, "too_close_to_tell": 95}, "mean_difference": -0.0158, "mean_absolute_difference_as_percent_of_the_mean_size": 23.2, "mean_absolute_difference_in_changes_between_members_as_percent_of_their_mean_size": 43.1}, "RPBE against r²SCAN": {"on_each_member's_sign": {"agree": 22, "disagree": 0, "too_close_to_tell": 2}, "on_each_pair's_order": {"agree": 183, "disagree": 2, "too_close_to_tell": 91}, "mean_difference": -0.0262, "mean_absolute_difference_as_percent_of_the_mean_size": 21.0, "mean_absolute_difference_in_changes_between_members_as_percent_of_their_mean_size": 33.3}, "optB86b-vdW against r²SCAN": {"on_each_member's_sign": {"agree": 22, "disagree": 0, "too_close_to_tell": 2}, "on_each_pair's_order": {"agree": 178, "disagree": 5, "too_close_to_tell": 93}, "mean_difference": -0.0163, "mean_absolute_difference_as_percent_of_the_mean_size": 21.4, "mean_absolute_difference_in_changes_between_members_as_percent_of_their_mean_size": 38.5}}}]}